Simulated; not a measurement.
{"formula": "Sr3Cr2TiO9", "space_group": "C2", "property": "band gap", "method": {"name": "HSE06, without phonons or spin–orbit coupling", "program": "dft", "known_error": "In our tests on 44 magnetic insulators of 3d metals, HSE06 missed the measured gap, mostly an edge of absorption, by 0.7 eV on average, and was usually too wide."}, "notes": ["Whether the gap is direct is judged in the zone of the magnetic cell, which is twice as large as the crystal's primitive cell and folds its bands.", "The remaining notes are on the crystal's structure and ground state.", "The crystal's structure is within 0.1 Å of space group C2/m.", "r²SCAN+U can choose the wrong magnetic order, or give one to a crystal that really has none.", "With a U, an order of the d orbitals can distort a crystal far more than it really does."], "values": {"band_gap_eV": 2.27, "gap_type": "indirect, but nearly direct", "least_direct_gap_eV": 2.3, "sizes_of_the_largest_moments_within_atomic_spheres_μB": {"Cr": 1.64}}, "structure": {"cell": {"a": 9.383, "b": 5.472, "c": 6.668, "beta": 90.81}, "sites": [["Sr", "2a", 0, 0, 0], ["Sr", "4c", 0.1675, 0.4999, 0.6682], ["Cr", "4c", 0.1659, 0.4982, 0.1635], ["Ti", "2b", 0, 0.0029, 0.5], ["O", "2a", 0, 0.5048, 0], ["O", "4c", 0.0819, 0.2468, 0.3309], ["O", "4c", 0.0834, 0.7431, 0.3303], ["O", "4c", 0.1717, 0.9982, 0.6692], ["O", "4c", 0.248, 0.2582, 0.0018]], "relaxed_in": "r²SCAN+U (U = 1 eV on Cr and 1.4 eV on Ti)", "starting_structure": "a calculated one from the Alexandria database"}, "ground_state": {"method": "r²SCAN+U", "program": "dft", "energy_above_hull_meV_per_atom": 17, "band_gap_eV": 0.71, "magnetic_order": "antiferromagnetic"}, "notes_on_the_results": {"notes": ["The remaining notes are on the crystal's structure and ground state.", "The crystal's relaxation began in space group P-3m1 with 15 atoms in the primitive cell, and didn't keep that symmetry."]}, "run_times": {"this_property": ["HSE06 single point with band energies (30 atoms, 30 k-points, bands at 5 k-points, spin-polarised): 4.0 min on 16 vCPUs (AMD EPYC)."]}}